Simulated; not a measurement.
{"formula": "V3OF11", "space_group": "P2_1", "property": "magnetic ordering temperature, exchange couplings and magnons", "method": {"name": "r²SCAN+U+rVV10 (U = 1 eV on V) fit to collinear orders' energies, with a classical Monte Carlo", "program": "The DFT code and UppASD 6.0.2", "known_error": "On oxides and fluorides with a U it was mostly too low, and came within a quarter of the measured ordering temperature for 7 of 9 in our first test but only 1 of 11 in a second, where it gave 0.1 to 2 times the measured one, and it was far too high for a ferromagnetic iodide."}, "notes": ["These values belong to the calculated collinear order, which may well not be the real one, and another order would have others.", "The couplings are from the energies of collinear orders, with the relaxed crystal held. 24 runs were made, in cells of up to 60 atoms. The k-meshes have 16 to 32 points.", "The model leaves out anisotropy, which can hold a collinear order against a small gain.", "The Curie–Weiss temperature is much rougher than an ordering temperature, and can have the wrong sign where couplings compete.", "A coupling's neighbours are the number of such pairs that an atom of its first site has, on average.", "With the same couplings, quantum spins S would have mean-field and Curie–Weiss temperatures (S + 1)/S times as large as these classical ones.", "With a U the couplings and magnons may still be too strong. Classical spins order too low, which can hide that in the temperature.", "An element's sites are numbered as they come in the structure.", "The remaining notes are on the crystal's structure and ground state.", "In our tests on five chlorides and bromides, the gap in r²SCAN with a U was up to 1.5 eV too narrow. We have tested no fluoride, whose gap may be several eV too narrow.", "r²SCAN+U+rVV10 can choose the wrong magnetic order, or give one to a crystal that really has none.", "A U can give moments to a compound with one d electron that really has none, as it does the metal SrVO₃, and VO₂, whose ions really pair."], "caution": "Some of these results are doubtful; see the notes after them.", "values": {"neel_temperature_K": null, "mean_field_temperature_K": null, "curie_weiss_temperature_K": -16, "model_keeps_the_order": false, "magnon_bandwidth_meV": null, "mean_spins_with_what_they_induce_μB": {"V2": 1.0, "V3": 1.0}, "chief_couplings": [{"pair": "V2–V2", "distance_Å": 3.65, "neighbours": 2, "spins": "opposed", "J_meV": -1.87}, {"pair": "V2–V2", "distance_Å": 3.65, "neighbours": 2, "spins": "opposed", "J_meV": -1.69}, {"pair": "V2–V2", "distance_Å": 4.96, "neighbours": 2, "spins": "parallel", "J_meV": 0.04}, {"pair": "V2–V2", "distance_Å": 5.35, "neighbours": 2, "spins": "parallel", "J_meV": -0.06}, {"pair": "V2–V2", "distance_Å": 7.29, "neighbours": 2, "spins": "parallel", "J_meV": 0.03}, {"pair": "V3–V3", "distance_Å": 4.96, "neighbours": 2, "spins": "parallel", "J_meV": 0.04}, {"pair": "V3–V3", "distance_Å": 5.35, "neighbours": 2, "spins": "parallel", "J_meV": -0.62}, {"pair": "V3–V3", "distance_Å": 7.29, "neighbours": 2, "spins": "parallel", "J_meV": -0.1}, {"pair": "V2–V3", "distance_Å": 5.14, "neighbours": 1, "spins": "parallel", "J_meV": 0.01}, {"pair": "V2–V3", "distance_Å": 5.23, "neighbours": 1, "spins": "parallel", "J_meV": 0.0}, {"pair": "V2–V3", "distance_Å": 5.46, "neighbours": 1, "spins": "opposed", "J_meV": 0.0}]}, "structure": {"cell": {"a": 5.346, "b": 4.957, "c": 13.858, "beta": 98.51}, "sites": [["V", "2a", 0.0287, 0, 0.1619], ["V", "2a", 0.25, 0.4674, 0.5001], ["V", "2a", 0.4418, 0.986, 0.8317], ["O", "2a", 0.2281, 0.6666, 0.8677], ["F", "2a", 0.0675, 0.8424, 0.0531], ["F", "2a", 0.0664, 0.7767, 0.5344], ["F", "2a", 0.1123, 0.0848, 0.2836], ["F", "2a", 0.1197, 0.1803, 0.7987], ["F", "2a", 0.2266, 0.582, 0.3813], ["F", "2a", 0.2509, 0.2829, 0.1326], ["F", "2a", 0.2694, 0.3404, 0.6171], ["F", "2a", 0.3878, 0.7816, 0.2016], ["F", "2a", 0.3921, 0.8401, 0.7172], ["F", "2a", 0.4364, 0.1561, 0.4657], ["F", "2a", 0.4398, 0.0795, 0.9518]], "relaxed_in": "r²SCAN+U+rVV10 (U = 1 eV on V)", "starting_structure": "a calculated one from the Materials Project"}, "ground_state": {"method": "r²SCAN+U+rVV10", "program": "dft", "energy_above_hull_meV_per_atom": 13, "magnetic_order": "antiferromagnetic", "kind_of_order_is_decided_in_this_method": false}, "notes_on_the_results": {"notes": ["They are fitted to E = −Σ J e·e over pairs of unit vectors, so a positive J favours parallel spins. There are 16 couplings, out to 7.3 Å, which take in those of longer bonds. Of the couplings, 5 are too small to tell from none, and taken as none. The fit has no separate term for 3 bonds within that reach, the shortest at 7.18 Å, so their couplings are either missing or taken in by others. The fit misses the energies by 0.00 meV per spin, where those energies span 4.3 meV per spin. One of the orders lies 0.71 meV per spin below the calculated order.", "All of one atom's couplings add up to: V2 +7.15, V3 −1.34 meV. In such a sum each counts as positive where it favours this order. In the model, parallel spins lie 3.6 meV per spin above this order, with the structure held.", "Cooled in UppASD, the model ends in a spiral or canted state, 0.71 meV per spin below this order. That gain is 32.9% of the cooled state's energy. In that state the V3–V3 pairs at 5.35 Å that are parallel in this order have a mean cosine of −1.00, and the V3–V3 pairs at 7.29 Å that are parallel in this order have a mean cosine of −1.00.", "In a classical Monte Carlo (UppASD) the cooled state orders at 12 K, against 28 K in mean field. Since that state isn't the collinear order that was calculated, neither of its temperatures is given as a value. In one direction its order has next to no stiffness, since its layers or chains are hardly coupled or since couplings cancel, and a lone layer or chain of such spins never quite orders. So the Monte Carlo's figure is only an estimate: the temperature at which the order spreads across the finite sample that was simulated, or across one of its layers. Whether and where the real crystal orders would depend on its anisotropy and on quantum fluctuations, which are left out.", "The remaining notes are on the crystal's structure and ground state.", "Another structure of this formula, one from the Materials Project in space group Pc, lies 7 meV per atom below the crystal.", "The magnetic order is undecided, since the lowest states are too close to rank with confidence."]}, "run_times": {"this_property": ["r²SCAN+U+rVV10 single point, 24 runs (spin-polarised): from 13 s (30 atoms, 32 k-points) to 80 s (60 atoms, 16 k-points) on 16 vCPUs, summing to 18 min.", "UppASD, classical Heisenberg Monte Carlo temperature scan with the model's ground state (4 spins and 22 couplings per cell, supercells of some thousands of spins): 44 s on 16 vCPUs (Intel Xeon).", "Together these used 5.0 vCPU-hours."]}}